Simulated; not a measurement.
{"formula": "Sr2Zr7O16", "space_group": "R-3", "property": "dielectric response", "method": {"name": "r²SCAN perturbation theory, at 0 K", "program": "dft", "known_error": "In our tests against measurements, in r²SCAN, electronic permittivities under 5, in transition metals' compounds, were typically 10% off (4 crystals), and static ones from 20 to 40 were 16% off (20, mostly measured at room temperature)."}, "notes": ["The indices and the reflectance, at normal incidence, hold well below the gap and above the vibrations, and the polarisability is by Clausius and Mossotti's relation. A single permittivity is a mean over directions, and the single index and the reflectance follow from the mean electronic permittivity. The principal indices are listed lowest first, and the birefringence is their spread.", "Tensors have x along a and y in the plane of a and b, and a Born tensor is that of the atom at its site's listed position, with a row for each direction of the field. An element's sites are numbered in the structure's order.", "The listed frequencies are harmonic, at Γ and transverse, with each degenerate set given once. Stability away from Γ wasn't calculated.", "The remaining notes are on the crystal's structure and ground state.", "The gap in r²SCAN is typically 20 to 30% too narrow, by our tests."], "values": {"static_permittivity": 20.4, "electronic_permittivity": 4.48, "ionic_permittivity": 15.9, "refractive_index": 2.12, "principal_refractive_indices": [2.103, 2.103, 2.142], "birefringence": 0.038, "reflectance_below_the_gap": 0.128, "electronic_polarisability_Å3_per_formula_unit": 40.9, "static_permittivity_tensor": [[19.5, 0, 0], [0, 19.5, 0], [0, 0, 22.2]], "electronic_permittivity_tensor": [[4.42, 0, 0], [0, 4.42, 0], [0, 0, 4.59]], "born_charges_e": [{"site": "Sr", "mean": 2.52, "tensor": [[2.34, 0, 0], [0, 2.34, 0], [0, 0, 2.88]]}, {"site": "Zr1", "mean": 5.96, "tensor": [[5.77, -0.05, 0], [0.05, 5.77, 0], [0, 0, 6.34]]}, {"site": "Zr2", "mean": 5.19, "tensor": [[5.43, 0.71, 0.29], [0.7, 4.88, -0.29], [0.16, -0.27, 5.26]]}, {"site": "O1", "mean": -2.74, "tensor": [[-3.29, 0.16, 0], [-0.16, -3.29, 0], [0, 0, -1.65]]}, {"site": "O2", "mean": -2.57, "tensor": [[-3.0, -0.18, 0], [0.18, -3.0, 0], [0, 0, -1.69]]}, {"site": "O3", "mean": -2.71, "tensor": [[-1.9, 0.44, -0.62], [0.42, -2.45, 1.01], [-0.64, 1.07, -3.79]]}, {"site": "O4", "mean": -2.54, "tensor": [[-2.91, -0.31, 0.12], [-0.31, -2.34, 0], [-0.02, 0.04, -2.37]]}], "infrared_active_frequencies_cm-1": [107, 130, 155, 182, 190, 216, 248, 253, 278, 281, 297, 302, 342, 348, 378, 387, 434, 452, 463, 507, 528, 579, 628, 699], "permittivity_that_each_adds": [0.12, 0.39, 0.4, 0.16, 0.12, 1.44, 1.94, 0.54, 0.0, 1.4, 0.0, 3.03, 2.2, 2.3, 0.16, 0.77, 0.35, 0.12, 0.08, 0.01, 0.09, 0.25, 0.06, 0.01], "other_optical_frequencies_cm-1": [128, 136, 149, 181, 190, 211, 217, 226, 277, 282, 309, 313, 375, 382, 385, 416, 459, 463, 509, 541, 573, 585, 713, 774], "highest_polar_longitudinal_frequency_cm-1": 731}, "structure": {"cell": {"a": 6.417, "c": 26.834}, "sites": [["Sr", "6c", 0, 0, 0.3335], ["Zr", "3a", 0, 0, 0], ["Zr", "18f", 0.0016, 0.3715, 0.885], ["O", "6c", 0, 0, 0.2368], ["O", "6c", 0, 0, 0.4283], ["O", "18f", 0.0056, 0.2802, 0.9577], ["O", "18f", 0.0134, 0.2898, 0.1367]], "relaxed_in": "r²SCAN", "starting_structure": "a calculated one from the Materials Project"}, "ground_state": {"method": "r²SCAN", "program": "dft", "energy_above_hull_meV_per_atom": 0, "magnetic_order": "none"}, "notes_on_the_results": {"notes": ["Of the 15.9 that the ions add to the mean permittivity, 3.03 comes from the vibration at 302 cm⁻¹ (kinetic energy 84% O and 16% Zr), 2.30 from that at 348 cm⁻¹ (64% O and 36% Zr) and 2.20 from that at 342 cm⁻¹ (71% O and 29% Zr). The lowest vibration that adds 0.1 or more is at 107 cm⁻¹ (58% Sr, 32% Zr and 10% O), and adds 0.12. The polar vibrations' mean frequency, weighted by what each adds and taken over inverse squares, is 265 cm⁻¹.", "The lowest optical vibration's kinetic energy is 58% Sr, 32% Zr and 10% O, and the highest one's 95% O.", "The structure's symmetry forbids piezoelectricity."]}, "run_times": {"this_property": ["r²SCAN DFPT Γ-point phonons, permittivity and Born charges with their ground state (25 atoms, 32 k-points, 32-point k-mesh for the field's response in a reduced basis): 11 min on 16 vCPUs (Intel Xeon)."]}}